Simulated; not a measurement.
{"formula": "K2WBr6", "space_group": "I4/m", "property": "phonon spectrum", "method": {"name": "harmonic phonons by finite displacements in r²SCAN+U+rVV10", "program": "The DFT code for the forces and phonopy 4.13 for the interpolation, with our own scripts for the force constants and sums", "known_error": "In our tests of r²SCAN on magnetic insulators, mostly with a U, the highest optical frequency at Γ, without any longitudinal shift, was typically 1% from the measured one and at worst 35% (17 crystals), and the entropy, which lacks the spins' part, up to 22% too low (4)."}, "notes": ["The force constants are from frozen waves at 4 distinct wavevectors, on a superlattice that is at least 14 Å across.", "The LO–TO splitting is from Born charges and ε∞ found by perturbation theory with PBEsol+U, on the crystal as relaxed in PBEsol+U, with a U of 6.2 eV on W, so the longitudinal modes and the highest frequency are less sure than the rest.", "The optical frequencies at Γ are without the shift of the longitudinal modes.", "The sums over the modes are given whether or not the crystal survives to each temperature, and leave out anharmonicity, thermal expansion and the spins' part.", "An instability between the calculated wavevectors could be missed, as could a weak one to a uniform strain.", "The Debye temperature is that of a Debye spectrum with the same mean frequency, and can lie far from the usual one, which rests on the sound waves.", "The dispersion's lines are in the reciprocal axes of the conventional cell, and run from Γ up to the wave that doubles the primitive cell. A point with * is interpolated, which is least sure for the lowest branches, and can make a real mode imaginary. At ζ = 0 the longitudinal modes have their shift for that direction.", "Wavevectors q are in the reciprocal axes of the conventional cell.", "The values leave out spin–orbit coupling.", "The remaining notes are on the crystal's structure and ground state.", "The magnetic orders were compared without spin–orbit coupling, which is strong on W, and can change which is lowest.", "r²SCAN+U+rVV10 can choose the wrong magnetic order, or give one to a crystal that really has none."], "caution": "The crystal's structure or ground state is in some doubt; see the notes after the results.", "values": {"has_imaginary_modes": false, "highest_frequency_cm-1": 235, "optical_frequencies_at_gamma_cm-1": [36, 36, 59, 68, 68, 73, 73, 78, 78, 84, 88, 92, 109, 109, 111, 111, 125, 127, 171, 173, 203, 212, 212, 214], "highest_longitudinal_frequency_at_gamma_cm-1": 233, "frequencies_at_zone_boundary_cm-1": {"q = (1/2, 0, 1/2)": [20, 32, 33, 43, 48, 55, 63, 70, 73, 75, 84, 86, 87, 93, 103, 106, 109, 114, 114, 121, 121, 173, 178, 201, 205, 211, 235], "q = (1/2, 1/2, 0)": [25, 34, 41, 49, 50, 52, 66, 73, 73, 83, 84, 87, 95, 97, 101, 102, 108, 114, 115, 116, 117, 171, 185, 204, 208, 221, 223], "q = (0, 0, 1)": [27, 27, 38, 38, 48, 53, 55, 63, 63, 72, 72, 93, 93, 104, 104, 109, 109, 114, 114, 122, 122, 173, 179, 204, 212, 212, 212]}, "dispersion_cm-1": {"(ζ, 0, 0)": {"ζ = 0": [0, 0, 0, 36, 36, 59, 68, 73, 73, 75, 78, 84, 84, 88, 92, 109, 109, 111, 121, 125, 127, 171, 173, 203, 212, 214, 233], "ζ = 1/2*": [24, 26, 42, 43, 44, 52, 65, 66, 71, 75, 87, 87, 91, 95, 101, 105, 109, 112, 116, 120, 121, 172, 178, 204, 205, 211, 234], "ζ = 1": [27, 27, 38, 38, 48, 53, 55, 63, 63, 72, 72, 93, 93, 104, 104, 109, 109, 114, 114, 122, 122, 173, 179, 204, 212, 212, 212]}, "(ζ, ζ, 0)": {"ζ = 0": [0, 0, 0, 36, 36, 59, 68, 73, 73, 75, 78, 84, 84, 88, 92, 109, 109, 111, 121, 125, 127, 171, 173, 203, 212, 214, 233], "ζ = 1/4*": [18, 28, 35, 38, 44, 55, 68, 71, 75, 76, 80, 87, 90, 93, 94, 106, 109, 111, 118, 122, 123, 171, 178, 204, 210, 218, 227], "ζ = 1/2": [25, 34, 41, 49, 50, 52, 66, 73, 73, 83, 84, 87, 95, 97, 101, 102, 108, 114, 115, 116, 117, 171, 185, 204, 208, 221, 223]}, "(0, 0, ζ)": {"ζ = 0": [0, 0, 0, 36, 36, 59, 68, 68, 73, 73, 78, 78, 84, 88, 104, 109, 109, 111, 111, 127, 134, 171, 173, 212, 212, 214, 217], "ζ = 1/2*": [18, 18, 37, 39, 39, 54, 63, 63, 66, 72, 72, 88, 88, 105, 106, 106, 107, 111, 111, 125, 130, 173, 175, 209, 212, 212, 215], "ζ = 1": [27, 27, 38, 38, 48, 53, 55, 63, 63, 72, 72, 93, 93, 104, 104, 109, 109, 114, 114, 122, 122, 173, 179, 204, 212, 212, 212]}}, "density_of_states": {"bin_width_cm-1": 20, "percent_of_modes": [1, 11, 10, 16, 14, 21, 5, 0, 7, 1, 11, 4]}, "mean_frequency_cm-1": 106, "mean_frequency_by_element_cm-1": {"K": 85, "W": 129, "Br": 109}, "debye_temperature_of_the_mean_frequency_K": 203, "widest_gap_cm-1": 37, "branch_groups": [{"branches": 21, "range_cm-1": [0, 134], "kinetic_energy_percent": {"Br": 63, "K": 28}}, {"branches": 2, "range_cm-1": [171, 185], "kinetic_energy_percent": {"Br": 99}}, {"branches": 4, "range_cm-1": [201, 235], "kinetic_energy_percent": {"Br": 67, "W": 32}}], "zero_point_energy_meV_per_atom": 19.7, "vibrational_free_energy_meV_per_atom": {"50 K": 18, "100 K": 10, "200 K": -21, "298 K": -64, "600 K": -238, "1000 K": -530}, "vibrational_entropy_J_per_K_mol_atoms": {"50 K": 9.6, "100 K": 21.4, "200 K": 36.7, "298 K": 46.2, "600 K": 63.4, "1000 K": 76.1}, "isochoric_heat_capacity_J_per_K_mol_atoms": {"50 K": 13.4, "100 K": 20.1, "200 K": 23.5, "298 K": 24.3, "600 K": 24.8, "1000 K": 24.9}, "isochoric_specific_heat_at_298_K_J_per_g_K": 0.295, "mean_on_site_force_constant_N_per_m": {"K": 18, "W": 247, "Br": 73}, "rms_displacement_along_one_axis_at_298_K_Å": {"K": 0.202, "W": 0.13, "Br": 0.165}, "rms_displacement_along_one_axis_at_0_K_Å": {"K": 0.076, "W": 0.037, "Br": 0.054}, "rms_displacement_by_axis_at_298_K_Å": {"K": {"c": 0.197, "perpendicular to c": 0.204}, "W": {"c": 0.127, "perpendicular to c": 0.131}, "Br": {"c": 0.172, "perpendicular to c": 0.162}}}, "structure": {"cell": {"a": 7.025, "c": 11.175}, "sites": [["K", "4d", 0, 0.5, 0.25], ["W", "2a", 0, 0, 0], ["Br", "4e", 0, 0, 0.2329], ["Br", "8h", 0.1928, 0.3047, 0]], "relaxed_in": "r²SCAN+U+rVV10 (U = 3 eV on W)", "starting_structure": "a calculated one, made by putting other elements into a structure from the Materials Project or the Crystallography Open Database and relaxing it with the learned potential PET-OMat"}, "ground_state": {"method": "r²SCAN+U+rVV10", "program": "dft", "energy_above_hull_meV_per_atom": 0, "magnetic_order": "antiferromagnetic"}, "notes_on_the_results": {"notes": ["The zone's boundary is listed only where a wave doubles the cell. The softest mode there has 63% of its kinetic energy on Br and 27% on W.", "The forces are those of its calculated antiferromagnetic order at 0 K.", "The remaining notes are on the crystal's structure and ground state.", "The gap in r²SCAN+U+rVV10 may be too narrow, but a U on Mo or W can also open a gap in a crystal that is really a metal."]}, "run_times": {"this_property": ["r²SCAN+U+rVV10 single point, 40 runs (spin-polarised): from 13 s (18 atoms, 64 k-points) to 2.0 min (36 atoms, 32 k-points) on 16 vCPUs, summing to 44 min.", "PBEsol+U single point, 5 runs (18 atoms, spin-polarised): from 11 s (8 k-points, light settings) to 34 s (64 k-points) on 4 vCPUs (Intel Xeon), summing to 87 s.", "PBEsol+U search for the lowest filling of the orbitals, 2 runs (18 atoms, 4 k-points, spin-polarised, light settings): 9 to 47 s each on 4 vCPUs (Intel Xeon).", "PBEsol+U relaxation (18 atoms, 16 k-points, spin-polarised, 5 steps): 9 s on 16 vCPUs (Intel Xeon).", "PBEsol+U single point with band energies, 2 runs (18 atoms, 64 k-points, spin-polarised): 10 s (bands at 7 k-points) and 22 s (bands at 40 k-points) on 16 vCPUs (Intel Xeon).", "PBEsol+U DFPT permittivity and Born charges with their ground state (18 atoms, 36 k-points, further k-points of its own for the field's response, spin-polarised): 88 s on 16 vCPUs (Intel Xeon).", "phonopy, phonon spectrum and thermal properties from given force constants (9 atoms): 3 s on 4 vCPUs (AMD EPYC).", "phonopy, phonon density of states from given force constants (9 atoms): 2 s on 4 vCPUs (AMD EPYC).", "phonopy, phonon dispersion from given force constants (9 atoms): 1 s on 4 vCPUs (AMD EPYC).", "Together these used 12 vCPU-hours."]}}